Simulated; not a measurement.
{"formula": "Ba2PtH6", "space_group": "Cmce", "property": "electronic permittivity and Born charges", "method": {"name": "HSE06 perturbation theory, with the ions held, on the structure from r²SCAN", "program": "dft", "known_error": "In our tests of HSE06 on 19 crystals without moments, the electronic permittivity was typically 2% from the measured one, and at worst 35% too low."}, "notes": ["The indices and the reflectance, at normal incidence, hold well below the gap and above the vibrations, and the polarisability is by Clausius and Mossotti's relation. A single permittivity is a mean over directions, and the single index and the reflectance follow from the mean electronic permittivity. The principal indices are listed lowest first, and the birefringence is their spread.", "Tensors have x along a and y in the plane of a and b, and a Born tensor is that of the atom at its site's listed position, with a row for each direction of the field. An element's sites are numbered in the structure's order.", "The structure's stability wasn't tested in HSE06.", "The values leave out spin–orbit coupling.", "The remaining notes are on the crystal's structure and ground state.", "The gap in r²SCAN is typically 20 to 30% too narrow, by our tests."], "structure": {"cell": {"a": 14.505, "b": 5.991, "c": 5.992}, "sites": [["Ba", "8d", 0.3584, 0, 0], ["Pt", "4a", 0, 0, 0], ["H", "8d", 0.114, 0, 0], ["H", "8e", 0.25, 0.2502, 0.25], ["H", "8f", 0, 0.1965, 0.1965]], "relaxed_in": "r²SCAN", "starting_structure": "a calculated one from the Materials Project"}, "values": {"electronic_permittivity": 5.25, "refractive_index": 2.29, "principal_refractive_indices": [2.113, 2.375, 2.375], "birefringence": 0.263, "reflectance_below_the_gap": 0.154, "electronic_polarisability_Å3_per_formula_unit": 18.2, "electronic_permittivity_tensor": [[4.46, 0, 0], [0, 5.64, 0], [0, 0, 5.64]], "born_charges_e": [{"site": "Ba", "mean": 2.44, "tensor": [[2.49, 0, 0], [0, 2.42, 0.08], [0, -0.06, 2.42]]}, {"site": "Pt", "mean": -0.68, "tensor": [[-0.48, 0, 0], [0, -0.78, 0.51], [0, 0.52, -0.78]]}, {"site": "H1", "mean": -0.38, "tensor": [[-1.02, 0, 0], [0, -0.05, 0.21], [0, 0.21, -0.05]]}, {"site": "H2", "mean": -1.12, "tensor": [[-1.27, 0, 0], [0, -1.04, 0], [0.02, 0, -1.04]]}, {"site": "H3", "mean": -0.61, "tensor": [[0.04, 0, 0], [0, -0.94, -0.65], [0, -0.65, -0.94]]}]}, "ground_state": {"method": "r²SCAN", "program": "dft", "energy_above_hull_meV_per_atom": 0, "magnetic_order": "none"}, "run_times": {"this_property": ["HSE06 single point (18 atoms, 3×3×3 k-mesh): 10 s on 16 vCPUs (AMD EPYC).", "HSE06 DFPT permittivity and Born charges with their ground state (18 atoms, 3×3×3 k-mesh, 6×6×6 k-mesh for the field's response in a reduced basis, 384-point k-mesh for the sum of the electric susceptibility, 2×2×2 k-mesh for the exact exchange in that response): 16 min on 32 vCPUs (AMD EPYC).", "Together these used 8.5 vCPU-hours."]}}